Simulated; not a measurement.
{"material": "amorphous SiO₂/largely crystalline HfO₂ with an oxide layer of Po", "family": "dipole layers between amorphous silica and largely crystalline hafnia", "design": {"dopant": "Po", "codopant": null, "share": 50}, "added_cations_1e14_per_cm2": {"Po": 7.26}, "method": "Learned potentials made this structure. NEP89 quenched the two films, and PET-MAD relaxed them, and then, with every mass set to 25 u, melted the middle of the stack at 5000 K, held it at 3200 K for 4.5 ps, cooled it to 1400 K in 9 ps and then to 100 K, and relaxed it. r²SCAN at 500 eV (PAW, Γ point, dipole correction) then relaxed it for up to 12 steps, towards 0.12 eV/Å. Atoms tagged 0 stayed where the potentials put them, and those tagged 2 moved as one body. The undoped stacks' and crystalline oxides' values were calculated beforehand in the DFT code, with the same PAW files. A threshold shift is the vacuum step of a blank, which is the same stack with a layer of HfO₂, less this stack's.", "check_against_measurements": "This method missed its check: for six elements, differences between mean shifts were 0.32 V off, where 0.25 was allowed and predicting no change gives 0.44. That supports a large change's direction, and not its size. The other quantities are unchecked. No measured shift was compared for Po.", "limits": "There is no silicon channel, gate metal or fixed charge, and the layer was put at the interface by hand. The potentials have no explicit long-range electrostatics. PET-MAD's energies favour large dipoles more than r²SCAN's do, so it probably exaggerates differences between layers. The slab's free faces can set its gap. The melt's height is fixed by an assumed volume for each oxide, which the added thickness mostly repeats.", "note": "This is one small glass. Its step scatters from glass to glass by 0.6 to 1.2 V, depending on the layer, so only the mean of many is a prediction. A state's shares are as the DFT code divides it among the atoms, and another division would give other shares.", "zero_of_the_shifts": "The blank only adds HfO₂ to HfO₂, which should shift nothing, yet its vacuum step lies 0.26 ± 0.05 V from that of the stack with no layer, for an unknown cause. So the zero of these shifts is unsure by about that much, and those from the blank were mostly more negative than the measured ones.", "threshold_shift_of_all_cells_V": {"mean": -0.785, "standard_error": 0.059, "cells": 126, "mean_from_the_stack_with_no_layer": -0.517}, "r2SCAN": {"vacuum_step_hafnia_less_silica_eV": -2.433, "slab_gap_eV": 1.034, "highest_filled_state_shares": {"O": 0.94, "Si": 0.06, "Hf": 0.0, "Po": 0.0}, "lowest_empty_state_shares": {"O": 0.49, "Si": 0.01, "Hf": 0.04, "Po": 0.46}, "threshold_shift_V": 1.483, "largest_force_left_eV_per_angstrom": 1.242, "dopants": {"Po": {"effective_coordination_number": 4.12, "oxygen_bond_angstrom": 2.158, "share_of_its_oxygens_on_Si": 0.25, "share_of_its_oxygens_on_Hf": 0.64}}, "Si_O_Si_bridges": 44, "oxygens_on_one_Si": 8, "O_O_bonds": 1}, "structure_from_the_learned_potentials": {"cell_angstrom": [10.5, 10.5, 30.0], "elements": "O O O O Si O O Si O O O Si O O Si O O Si O O O O O O O O O O Si O Si O Si O O Si O Si O O O O Si O Si O O Si O O Si Si Si O O Si O O O O O Si Si O Si Si O Si Si Si O O O O O O O O O O Hf Hf Hf Hf Hf O Hf O O Hf Hf O O O O O O O O Hf O O O Hf Hf O Hf O O Hf Hf O Hf O O Hf O O O O O O Hf O O Hf Hf Hf O O Hf Hf Hf O Hf O O O O O O O O O O O O O Po O O Po Po Po O O Po O Po O Po O O O O O Po O", "tags": "010000101011000010001100101101100111011101101010101010001111111000110110212121212221211122121222221122121221111222212111122112112111222211111221111111111111111111111111", "positions_angstrom": [[1.927, 1.31, 7.879], [6.79, 6.824, 14.919], [3.949, 4.829, 6.108], [0.362, 1.265, 5.758], [1.901, 1.433, 6.246], [4.692, 8.739, 5.624], [7.613, 5.056, 13.068], [2.369, 4.428, 6.238], [5.75, 9.163, 16.669], [0.579, 6.617, 7.681], [7.479, 7.713, 12.562], [7.71, 3.757, 12.088], [9.398, 4.539, 7.459], [5.057, 4.369, 8.308], [8.849, 8.543, 6.303], [2.846, 0.21, 5.731], [1.298, 4.15, 11.974], [0.757, 1.27, 8.995], [10.086, 7.746, 5.582], [2.122, 8.178, 6.102], [9.563, 9.296, 12.38], [9.272, 3.513, 11.66], [7.41, 8.107, 5.67], [7.438, 3.297, 8.684], [4.898, 2.526, 9.887], [5.612, 6.641, 6.917], [4.227, 5.677, 11.22], [2.344, 7.226, 10.48], [5.364, 5.053, 6.877], [4.131, 7.857, 18.607], [4.59, 1.172, 10.706], [6.166, 9.104, 7.742], [8.04, 3.655, 7.207], [1.674, 9.584, 12.274], [0.428, 5.393, 9.845], [8.709, 7.705, 9.414], [9.86, 1.13, 8.191], [0.455, 8.682, 12.884], [5.16, 1.323, 12.21], [0.616, 2.678, 9.826], [2.357, 2.89, 5.684], [7.931, 8.92, 10.264], [7.78, 6.567, 13.624], [6.804, 4.389, 6.396], [1.58, 0.43, 11.437], [1.598, 4.3, 7.693], [4.745, 7.97, 9.852], [5.981, 8.136, 6.434], [7.233, 10.343, 12.395], [1.528, 5.65, 5.483], [6.489, 1.076, 13.109], [9.491, 1.085, 6.603], [6.031, 3.625, 9.424], [8.904, 10.156, 6.152], [3.611, 9.394, 7.93], [0.962, 7.053, 6.164], [3.001, 1.11, 11.034], [10.25, 7.901, 10.04], [8.099, 6.277, 9.609], [0.903, 0.062, 10.023], [6.612, 3.997, 10.928], [8.055, 9.073, 11.848], [3.875, 7.349, 11.097], [8.875, 8.168, 7.877], [4.966, 9.235, 8.82], [0.256, 5.11, 8.197], [0.691, 1.612, 12.164], [0.276, 2.995, 11.372], [3.306, 9.262, 6.33], [0.787, 6.836, 10.593], [5.176, 0.001, 9.805], [8.444, 2.309, 6.383], [2.648, 6.453, 24.455], [7.999, 5.141, 18.724], [2.644, 1.204, 24.458], [3.314, 4.867, 16.764], [6.145, 8.893, 24.514], [2.962, 4.892, 13.916], [4.392, 1.243, 22.504], [9.578, 0.065, 20.817], [9.646, 5.082, 22.984], [4.396, 2.496, 24.088], [0.897, 7.745, 24.085], [2.803, 4.069, 18.88], [7.894, 7.746, 24.085], [7.332, 2.465, 13.015], [4.358, 6.692, 20.39], [2.454, 7.878, 20.472], [7.895, 1.246, 22.503], [0.896, 2.495, 24.086], [2.719, 9.378, 19.162], [2.646, 8.894, 24.517], [6.133, 7.766, 20.306], [0.897, 3.967, 22.697], [0.892, 1.245, 22.502], [2.646, 3.645, 24.515], [9.644, 6.45, 24.456], [7.893, 6.496, 22.501], [4.446, 10.478, 18.888], [0.975, 9.942, 16.076], [6.144, 6.452, 24.456], [9.646, 3.641, 24.509], [9.234, 2.118, 19.324], [2.648, 10.332, 22.989], [0.885, 6.462, 20.411], [6.145, 1.203, 24.458], [6.145, 5.082, 22.985], [0.837, 10.444, 18.864], [9.672, 5.388, 20.881], [2.559, 6.809, 17.041], [4.44, 1.436, 20.356], [7.895, 9.219, 22.698], [6.146, 10.332, 22.988], [9.646, 8.89, 24.509], [6.146, 3.644, 24.512], [7.937, 6.488, 20.316], [4.393, 6.493, 22.499], [2.84, 2.699, 20.345], [9.808, 9.224, 16.962], [4.44, 2.737, 18.378], [7.714, 7.724, 18.336], [4.395, 3.967, 22.698], [4.395, 7.744, 24.086], [2.987, 0.308, 16.332], [1.082, 3.003, 18.26], [7.896, 2.496, 24.086], [9.44, 9.362, 18.821], [7.735, 1.16, 20.411], [4.396, 9.217, 22.699], [0.13, 1.304, 16.074], [6.176, 4.058, 18.876], [5.956, 9.023, 18.651], [9.647, 10.332, 22.986], [0.899, 9.218, 22.699], [2.646, 5.082, 22.985], [7.895, 3.968, 22.697], [9.244, 6.675, 14.343], [0.583, 8.919, 14.458], [6.167, 5.33, 17.027], [4.033, 7.167, 15.644], [1.148, 6.549, 15.72], [9.646, 1.2, 24.458], [0.895, 6.493, 22.501], [6.062, 0.07, 20.901], [3.116, 9.882, 15.191], [4.493, 5.212, 19.073], [7.632, 10.289, 18.871], [4.806, 2.955, 15.292], [0.707, 1.558, 20.233], [4.132, 8.004, 12.523], [6.92, 2.668, 17.443], [4.768, 5.054, 15.311], [9.8, 2.757, 17.188], [0.401, 5.406, 14.304], [1.853, 8.635, 17.463], [0.596, 7.082, 12.331], [3.369, 4.086, 12.11], [1.588, 5.83, 18.573], [5.002, 8.803, 14.742], [2.612, 5.282, 20.826], [7.995, 6.274, 16.815], [6.31, 5.262, 20.782], [9.809, 7.741, 19.923], [6.086, 0.612, 14.618], [2.68, 0.155, 20.802], [6.262, 2.56, 20.275], [5.35, 1.572, 16.629], [9.823, 4.426, 15.819]]}, "structure_after_r2SCAN": {"cell_angstrom": [10.5, 10.5, 30.0], "elements": "O O O O Si O O Si O O O Si O O Si O O Si O O O O O O O O O O Si O Si O Si O O Si O Si O O O O Si O Si O O Si O O Si Si Si O O Si O O O O O Si Si O Si Si O Si Si Si O O O O O O O O O O Hf Hf Hf Hf Hf O Hf O O Hf Hf O O O O O O O O Hf O O O Hf Hf O Hf O O Hf Hf O Hf O O Hf O O O O O O Hf O O Hf Hf Hf O O Hf Hf Hf O Hf O O O O O O O O O O O O O Po O O Po Po Po O O Po O Po O Po O O O O O Po O", "tags": "010000101011000010001100101101100111011101101010101010001111111000110110212121212221211122121222221122121221111222212111122112112111222211111221111111111111111111111111", "positions_angstrom": [[1.927, 1.31, 7.879], [6.697, 6.685, 14.672], [3.949, 4.829, 6.108], [0.362, 1.265, 5.758], [1.901, 1.433, 6.246], [4.692, 8.739, 5.624], [7.749, 5.198, 12.724], [2.369, 4.428, 6.238], [5.879, 8.928, 16.463], [0.579, 6.617, 7.681], [7.347, 8.0, 12.571], [7.632, 3.77, 11.964], [9.398, 4.539, 7.459], [5.057, 4.369, 8.308], [8.849, 8.543, 6.303], [2.846, 0.21, 5.731], [0.943, 3.798, 12.318], [0.757, 1.27, 8.995], [10.086, 7.746, 5.582], [2.122, 8.178, 6.102], [9.652, 9.15, 12.5], [9.052, 3.144, 11.484], [7.41, 8.107, 5.67], [7.438, 3.297, 8.684], [4.851, 2.501, 9.894], [5.612, 6.641, 6.917], [4.636, 5.89, 11.528], [2.527, 7.083, 10.536], [5.364, 5.053, 6.877], [4.348, 7.62, 18.388], [4.563, 1.137, 10.722], [6.166, 9.104, 7.742], [8.04, 3.655, 7.207], [1.734, 9.401, 12.118], [0.539, 5.343, 9.832], [8.901, 7.729, 9.437], [9.86, 1.13, 8.191], [0.577, 8.503, 12.805], [5.196, 1.147, 12.196], [0.614, 2.596, 9.926], [2.357, 2.89, 5.684], [8.183, 9.01, 10.238], [7.766, 6.661, 13.39], [6.804, 4.389, 6.396], [1.575, 0.294, 11.365], [1.598, 4.3, 7.693], [4.839, 7.989, 9.862], [5.981, 8.136, 6.434], [7.594, 10.67, 12.209], [1.528, 5.65, 5.483], [6.58, 1.139, 13.031], [9.491, 1.085, 6.603], [6.0, 3.574, 9.384], [8.904, 10.156, 6.152], [3.611, 9.394, 7.93], [0.962, 7.053, 6.164], [2.985, 1.048, 11.077], [10.507, 7.955, 9.947], [8.38, 6.312, 9.812], [0.954, -0.01, 9.92], [6.508, 4.016, 10.856], [8.188, 9.219, 11.811], [4.045, 7.356, 11.134], [8.875, 8.168, 7.877], [4.966, 9.235, 8.82], [0.256, 5.11, 8.197], [0.539, 1.287, 12.129], [0.12, 2.74, 11.473], [3.306, 9.262, 6.33], [0.932, 6.781, 10.498], [5.159, 0.01, 9.773], [8.444, 2.309, 6.383], [2.791, 6.031, 24.058], [8.082, 4.806, 18.318], [2.787, 0.781, 24.061], [3.237, 4.459, 16.371], [6.289, 8.471, 24.117], [2.653, 5.044, 13.689], [4.536, 0.821, 22.107], [9.679, -0.323, 20.415], [9.789, 4.66, 22.586], [4.539, 2.074, 23.691], [1.04, 7.323, 23.688], [2.916, 3.72, 18.478], [8.038, 7.324, 23.688], [7.085, 2.706, 13.123], [4.521, 6.335, 20.007], [2.571, 7.508, 20.118], [8.038, 0.824, 22.106], [1.039, 2.073, 23.689], [2.88, 9.037, 18.825], [2.79, 8.471, 24.12], [6.33, 7.369, 20.001], [1.04, 3.545, 22.3], [1.035, 0.822, 22.105], [2.789, 3.222, 24.118], [9.788, 6.028, 24.059], [8.036, 6.073, 22.104], [4.574, 10.212, 18.535], [1.137, 9.727, 15.896], [6.287, 6.03, 24.058], [9.789, 3.219, 24.112], [9.322, 1.998, 19.193], [2.791, 9.91, 22.592], [1.023, 6.118, 20.035], [6.289, 0.781, 24.061], [6.289, 4.66, 22.588], [0.99, 10.202, 18.467], [9.818, 4.984, 20.494], [2.502, 6.427, 16.638], [4.55, 1.095, 19.98], [8.039, 8.796, 22.301], [6.289, 9.91, 22.591], [9.79, 8.468, 24.112], [6.29, 3.222, 24.115], [8.086, 6.104, 19.916], [4.537, 6.071, 22.102], [2.898, 2.299, 19.957], [9.886, 9.071, 16.638], [4.544, 2.429, 18.057], [7.854, 7.41, 17.995], [4.539, 3.544, 22.301], [4.538, 7.322, 23.688], [3.127, 0.0, 16.366], [1.128, 2.666, 17.994], [8.039, 2.074, 23.689], [9.576, 9.026, 18.504], [7.876, 0.855, 20.028], [4.539, 8.794, 22.302], [0.379, 1.095, 15.659], [6.272, 3.698, 18.454], [6.142, 8.76, 18.419], [9.79, 9.909, 22.589], [1.043, 8.796, 22.302], [2.789, 4.659, 22.588], [8.038, 3.546, 22.3], [9.184, 6.664, 14.182], [0.896, 8.547, 14.363], [6.252, 4.87, 16.548], [3.978, 6.918, 15.325], [0.908, 6.194, 15.648], [9.789, 0.777, 24.061], [1.038, 6.07, 22.104], [6.205, -0.35, 20.483], [3.24, 9.82, 15.04], [4.608, 4.916, 18.635], [7.834, 10.037, 18.472], [4.631, 2.523, 15.04], [0.813, 1.291, 19.861], [4.213, 8.201, 12.515], [7.032, 2.265, 17.096], [4.506, 4.539, 14.797], [9.855, 2.414, 16.833], [0.346, 5.259, 13.944], [1.901, 8.242, 17.232], [0.648, 6.918, 12.216], [3.437, 4.23, 11.86], [1.69, 5.444, 18.244], [5.002, 8.485, 14.516], [2.766, 4.886, 20.449], [7.915, 5.913, 16.396], [6.428, 4.865, 20.39], [9.946, 7.357, 19.563], [6.362, 0.494, 14.514], [2.853, -0.239, 20.461], [6.343, 2.206, 19.92], [5.48, 1.162, 16.289], [9.727, 4.065, 15.523]]}, "run_times": ["melt and quench of 2 cells with the learned potential PET-MAD, 64 runs (168 atoms): 2,073 to 5,626 s each on 4 vCPUs (AMD EPYC, Intel Xeon).", "r²SCAN relaxation, 128 runs (168 atoms): 518 to 2,267 s each on 16 vCPUs (AMD EPYC, Intel Xeon).", "HSE06 single point, 4 runs (168 atoms): 678 to 897 s each on 16 vCPUs (AMD EPYC)."]}